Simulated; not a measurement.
{"formula": "Ba2SiO4", "space_group": "Pnma", "property": "Bader charges", "method": {"name": "r²SCAN, with Bader's analysis of the density", "program": "our DFT code", "known_error": "In our tests on over 100 crystals, our DFT code's and VASP's mean charges of an element differed by 0.01 e in the median, and by about 0.3 e at most, in perchlorates, where our DFT code's match a calculation with all the electrons."}, "notes": ["A Bader charge is not an oxidation state: in a salt it's usually smaller, and in an alloy it also counts how the atoms share the space.", "Our own script averages the atoms' charges, and gives any maximum of the density on a bond between two like atoms of a non-metal or metalloid to those atoms.", "The remaining notes are on the crystal's structure and ground state.", "The gap in r²SCAN is typically 20 to 30% too narrow, by our tests."], "values": {"mean_charges_e": {"Ba": 1.61, "Si": 3.28, "O": -1.62}, "mean_basin_volumes_Å3": {"Ba": 23.2, "Si": 2.8, "O": 15.7}}, "structure": {"cell": {"a": 7.521, "b": 5.802, "c": 10.257}, "sites": [["Ba", "4c", 0.0086, 0.25, 0.1943], ["Ba", "4c", 0.3389, 0.25, 0.9155], ["Si", "4c", 0.272, 0.25, 0.5794], ["O", "4c", 0.194, 0.25, 0.4291], ["O", "4c", 0.4886, 0.25, 0.584], ["O", "8d", 0.1929, 0.0189, 0.6499]], "relaxed_in": "r²SCAN", "starting_structure": "a calculated one from the Materials Project"}, "ground_state": {"method": "r²SCAN", "program": "our DFT code", "energy_above_hull_meV_per_atom": 0, "magnetic_order": "none"}, "run_times": {"this_property": ["Our DFT code, r²SCAN single point with Bader charges (28 atoms, 90 k-points): 9 s on 16 vCPUs (AMD EPYC)."]}}